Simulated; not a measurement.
{"formula": "ZrMnAl", "space_group": "Amm2", "property": "Bader charges", "method": {"name": "r²SCAN, with Bader's analysis of the density", "program": "our DFT code", "known_error": "In our tests on over 100 crystals, our DFT code's and VASP's mean charges of an element differed by 0.01 e in the median, and by about 0.3 e at most, in perchlorates, where our DFT code's match a calculation with all the electrons."}, "notes": ["Sites are numbered by element in the order of the structure's list, and are given only where an element's atoms differ by 0.05 e or more.", "A Bader charge is not an oxidation state: in a salt it's usually smaller, and in an alloy it also counts how the atoms share the space.", "Our own script averages the atoms' charges, and gives any maximum of the density on a bond between two like atoms of a non-metal or metalloid to those atoms.", "Electrons between the atoms, as in an electride, count as an atom's unless the density has a maximum there.", "The remaining notes are on the crystal's structure and ground state.", "r²SCAN can give a metal moments that are too large, or that the real one lacks, and can choose the wrong order.", "r²SCAN's large moments on Mn made several metals' volumes over 5% too large in our tests."], "caution": "The crystal's structure or ground state is in some doubt; see the notes after the results.", "values": {"mean_charges_e": {"Zr": 1.11, "Mn": -0.77, "Al": -0.33}, "charges_of_unlike_sites_e": {"Mn1": -0.68, "Mn2": -0.99, "Mn3": -0.71, "Al1": -0.18, "Al2": -0.48}, "mean_basin_volumes_Å3": {"Zr": 16.8, "Mn": 18.1, "Al": 16.9}}, "structure": {"cell": {"a": 8.558, "b": 5.341, "c": 9.063}, "sites": [["Zr", "4c", 0.1825, 0, 0], ["Zr", "4c", 0.3153, 0, 0.3308], ["Mn", "2a", 0, 0, 0.4956], ["Mn", "2b", 0.5, 0, 0.8309], ["Mn", "4d", 0, 0.2424, 0.2547], ["Al", "4c", 0.244, 0, 0.6664], ["Al", "4e", 0.5, 0.2429, 0.0756]], "relaxed_in": "r²SCAN", "starting_structure": "a calculated one from the Materials Project"}, "ground_state": {"method": "r²SCAN", "program": "our DFT code", "energy_above_hull_meV_per_atom": 15, "magnetic_order": "ferrimagnetic", "kind_of_order_is_decided_in_this_method": false}, "notes_on_the_results": {"notes": ["The remaining notes are on the crystal's structure and ground state.", "The crystal lies 15 meV per atom above another structure of this formula, one from our own calculations in space group Cmcm.", "The magnetic order is undecided, since the lowest states are too close to rank with confidence.", "Against the structure on which the magnetic orders were first compared, the lowest one's relaxation strains the crystal by up to 1.0% and shifts atoms by up to 0.09 Å."]}, "run_times": {"this_property": ["Our DFT code, r²SCAN single point with Bader charges (12 atoms, 500 k-points, spin-polarised): 53 s on 16 vCPUs (AMD EPYC)."]}}